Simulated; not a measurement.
{"formula": "YCo12B6", "space_group": "R-3m", "property": "vacancy", "of": {"defect": "B vacancy", "charge": 0}, "method": {"name": "r²SCAN supercell, relaxed in a fixed cell", "program": "dft", "known_error": "In 25 pure metals the vacancy's energy was 0.3 eV from the measured one on average and up to 1.1 eV off; no alloy or metallic compound was checked, and of magnetic compounds only two oxides, whose O vacancies were 0.3 and 0.9 eV too high."}, "notes": ["It is in a ferromagnetic supercell of 76 atoms that repeats every 9.3 Å.", "In the compound the chemical potential of B is at most its element's, and wherever it is lower, the vacancy costs less by as much.", "The remaining notes are on the crystal's structure and ground state.", "r²SCAN puts the magnetic metals Cr, Fe and Co too low in energy beside many of their compounds, so one that has been made can seem unstable, most of all where that element is among its competing phases.", "r²SCAN can give a metal moments that are too large, or that the real one lacks, and can choose the wrong order."], "values": {"formation_energy_with_its_atom_put_in_its_element_eV": 1.82, "the_same_with_no_atom_moved_eV": 2.19, "element_as": "α-rhombohedral B (space group R-3m)", "change_of_net_moment_muB": 4.8}, "structure": {"cell": {"a": 9.342, "c": 7.358}, "sites": [["Y", "3a", 0, 0, 0], ["Co", "18g", 0.3674, 0, 0.5], ["Co", "18h", 0.0907, 0.9093, 0.3671], ["B", "18h", 0.1493, 0.8507, 0.6199]], "relaxed_in": "r²SCAN", "starting_structure": "a calculated one from the Materials Project"}, "ground_state": {"method": "r²SCAN", "program": "dft", "energy_above_hull_meV_per_atom": 22, "magnetic_order": "ferromagnetic"}, "notes_on_the_results": {"notes": ["Relaxing moves the nearest atoms: 7 Co by between 0.13 Å inwards and 0.01 Å outwards.", "A learned potential (PET-OMat) gave DFT its first guess, and found no other low minimum by pushing the atoms around this vacancy."]}, "run_times": {"this_property": ["The learned potential PET-OMat, relaxations of a supercell with a vacancy (75 atoms, 1 defect position): 51 s on 16 vCPUs (AMD EPYC).", "r²SCAN relaxation in a fixed cell, 2 runs (25 k-points, spin-polarised): 3.0 min (75 atoms, 6 steps) and 3.5 min (76 atoms, 5 steps) on 16 vCPUs (AMD EPYC).", "r²SCAN single point, 3 runs (spin-polarised): from 33 s (19 atoms, 800 k-points) to 9.5 min (75 atoms, 200 k-points) on 16 vCPUs (AMD EPYC), summing to 12 min.", "r²SCAN single point (19 atoms, 100 k-points, spin-polarised): 21 s on 4 vCPUs (AMD EPYC).", "Together these used 5.1 vCPU-hours.", "Its runs, timed or not, include those on the perfect crystal, but not any shared ones behind its element's energy."]}}